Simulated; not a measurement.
{"formula": "BaMgGaAl2", "space_group": "Imm2", "property": "relaxed structure and formation energy", "method": {"name": "r²SCAN", "program": "dft", "known_error": "On alloys and other crystals with few anions or none in our tests, it missed measured formation enthalpies by 0.05 eV per atom and volumes by 1.5% on average. Its competing phases and elements may have used any of our builds. Put on one zero, their energies agreed within 0.13 meV per atom in nine of ten, but about one magnetic run in fifty ended in another state."}, "notes": ["A learned potential took the relaxation's first steps, and DFT finished it. No distortion of lower symmetry was looked for, except any that an order of spins or orbitals brings, so the crystal may be unstable against one.", "The hull is built from a list of measured and predicted phases of these elements, in the same method. Most of those were relaxed by a learned potential and then loosely by DFT, which in a few left the potential's cell as it was.", "The states at the Fermi level are averaged over about 0.1 eV.", "A label such as Al1 counts that element's sites, in the structure's order.", "The formation energy is relative to bcc Ba, hcp Mg, α-Ga and fcc Al.", "Our list of phases has no other structure of this formula, so none was compared."], "values": {"formation_energy_eV_per_atom": -0.33, "energy_above_hull_meV_per_atom": 4, "cohesive_energy_eV_per_atom": 3.08, "band_gap_eV": 0.0, "states_at_fermi_level_per_eV_per_atom": 0.36, "unenhanced_sommerfeld_coefficient_mJ_per_K2_per_mol_of_atoms": 0.85, "density_g_per_cm3": 3.87, "volume_Å3_per_atom": 24.47, "magnetic_order": "none", "dimensions_of_bonding": 3, "is_polar": true, "nearest_neighbours_Å": {"Ga–Al": 2.65, "Mg–Ga": 2.76, "Ba–Ga": 3.5}, "neighbours": {"Ba": "4 Ga at 3.50 Å, 8 Al (4 at 3.50, 2 at 3.69 and 2 at 3.72 Å) and 4 Mg (2 at 3.66 and 2 at 3.76 Å)", "Mg": "2 Ga at 2.76 Å, 6 Al (2 at 2.81 and 4 at 3.24 Å) and 4 Ba (2 at 3.66 and 2 at 3.76 Å) [distorted cuboctahedron]", "Ga": "3 Al (1 at 2.65 and 2 at 2.77 Å), 2 Mg at 2.76 Å and 4 Ba at 3.50 Å", "Al1": "1 Ga at 2.65 Å, 2 Al at 2.80 Å, 2 Mg at 2.81 Å and 4 Ba at 3.50 Å", "Al2": "2 Ga at 2.77 Å, 2 Al at 2.80 Å, 4 Mg at 3.24 Å and 4 Ba (2 at 3.69 and 2 at 3.72 Å) [distorted cuboctahedron]"}, "lowest_mixture_of_other_formulas": [{"formula": "BaAl4", "space_group": "I4/mmm", "share_of_atoms": 0.5, "formation_energy_eV_per_atom": -0.28, "structure_is_from": "the Materials Project"}, {"formula": "BaMg2Ga2", "space_group": "I4/mmm", "share_of_atoms": 0.5, "formation_energy_eV_per_atom": -0.389, "structure_is_from": "OQMD"}], "energy_above_that_mixture_meV_per_atom": 4}, "structure": {"cell": {"a": 4.572, "b": 4.595, "c": 11.647}, "sites": [["Ba", "2a", 0, 0, 0], ["Mg", "2b", 0, 0.5, 0.2551], ["Ga", "2a", 0, 0, 0.3864], ["Al", "2a", 0, 0, 0.6142], ["Al", "2b", 0, 0.5, 0.7521]], "relaxed_in": "r²SCAN", "before_relaxation": {"source": "a calculated one from the Alexandria database", "space_group": "Imm2", "cell": {"a": 4.613, "b": 4.617, "c": 11.609}, "sites": [["Ba", "2a", 0, 0, 0], ["Mg", "2b", 0, 0.5, 0.2535], ["Ga", "2a", 0, 0, 0.3861], ["Al", "2a", 0, 0, 0.614], ["Al", "2b", 0, 0.5, 0.751]]}}, "notes_on_the_results": {"notes": ["No moments survive from a start with parallel spins."]}, "run_times": {"relaxation_and_ground_state": ["The learned potential PET-MAD, first guess at the structure, which DFT may not use (5 atoms): 11 s on 4 vCPUs (AMD EPYC).", "r²SCAN single point, 4 runs (5 atoms): from 7 s (243 k-points, light settings) to 18 s (864 k-points) on 4 vCPUs (AMD EPYC), summing to 50 s.", "r²SCAN relaxation (5 atoms, 320 k-points, 5 steps): 24 s on 4 vCPUs (AMD EPYC).", "r²SCAN relaxation (5 atoms, 864 k-points, 4 steps): 12 s on 16 vCPUs (AMD EPYC).", "r²SCAN single point with band energies (5 atoms, 432 k-points, bands at 258 k-points): 33 s on 4 vCPUs (AMD EPYC).", "Together these used 11 vCPU-minutes."]}}